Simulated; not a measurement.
{"formula": "C16H12N2S3", "space_group": "P-1", "property": "band gap", "method": {"name": "HSE06, without phonons or spin–orbit coupling, but for the values that name the coupling", "program": "dft", "known_error": "In our tests on crystals of molecules or rare-gas atoms, HSE06's gap was 2 to 4.6 eV narrower than our G₀W₀'s and 3.8 narrower than one measured band gap, though 0.3 above one edge of absorption."}, "notes": ["HSE06's band edges were sought on its k-mesh, at points where the ground state's bands lie at or near their edges, and where its own levels pointed to a narrower gap. So a place that symmetry doesn't fix is usually taken from those bands, and is only rough.", "Coordinates of k are in the reciprocal axes of the conventional cell."], "structure": {"cell": {"a": 6.327, "b": 7.81, "c": 15.27, "alpha": 77.96, "beta": 88.98, "gamma": 74.43}, "sites": [["C", "2i", 0.0216, 0.2097, 0.0171], ["C", "2i", 0.0281, 0.2871, 0.0912], ["C", "2i", 0.0768, 0.6179, 0.7849], ["C", "2i", 0.0958, 0.2019, 0.4181], ["C", "2i", 0.1953, 0.1973, 0.96], ["C", "2i", 0.2097, 0.3516, 0.1062], ["C", "2i", 0.2199, 0.5742, 0.7095], ["C", "2i", 0.2438, 0.1865, 0.4953], ["C", "2i", 0.282, 0.8431, 0.2658], ["C", "2i", 0.2997, 0.7685, 0.3571], ["C", "2i", 0.3758, 0.2595, 0.9764], ["C", "2i", 0.3768, 0.1183, 0.6343], ["C", "2i", 0.386, 0.3359, 0.05], ["C", "2i", 0.397, 0.0452, 0.7265], ["C", "2i", 0.4325, 0.9341, 0.2244], ["C", "2i", 0.4708, 0.7887, 0.4065], ["H", "2i", 0.0098, 0.889, 0.5642], ["H", "2i", 0.1182, 0.8392, 0.9946], ["H", "2i", 0.1491, 0.8303, 0.226], ["H", "2i", 0.1896, 0.169, 0.3601], ["H", "2i", 0.1923, 0.1381, 0.9019], ["H", "2i", 0.1826, 0.6988, 0.3885], ["H", "2i", 0.2828, 0.9717, 0.758], ["H", "2i", 0.3165, 0.6727, 0.6927], ["H", "2i", 0.3352, 0.4389, 0.7297], ["H", "2i", 0.4139, 0.9912, 0.1531], ["H", "2i", 0.51, 0.2476, 0.9309], ["H", "2i", 0.4715, 0.6215, 0.9354], ["N", "2i", 0.1291, 0.6953, 0.8452], ["N", "2i", 0.218, 0.1077, 0.5768], ["S", "2i", 0.0724, 0.5626, 0.6119], ["S", "2i", 0.1744, 0.438, 0.2025], ["S", "2i", 0.4636, 0.2849, 0.48]], "relaxed_in": "r²SCAN+rVV10", "starting_structure": "a measured one from the Crystallography Open Database"}, "values": {"band_gap_eV": 4.19, "gap_type": "indirect, but nearly direct", "valence_top_at": "zone-boundary point k = (0, 0.5, 0)", "conduction_bottom_at": "near k = (−0.29, 0.39, 0.39)", "least_direct_gap_eV": 4.2, "least_direct_gap_at": "zone-boundary point k = (0, 0.5, 0)", "band_gap_with_spin_orbit_eV": 4.19}, "ground_state": {"method": "r²SCAN+rVV10", "program": "dft", "energy_above_hull_meV_per_atom": 194, "band_gap_eV": 3.38, "magnetic_order": "none"}, "notes_on_the_results": {"notes": ["Spin–orbit coupling doesn't change the gap in r²SCAN on this structure, and so is taken not to change HSE06's."]}, "run_times": {"this_property": ["HSE06 single point with band energies (66 atoms, 12 k-points, bands at 7 k-points): 32 s on 32 vCPUs (Intel Xeon).", "r²SCAN single point, 2 runs (66 atoms): 10 s (18 k-points) and 28 s (72 k-points) on 16 vCPUs (AMD EPYC).", "r²SCAN single point with band energies, 2 runs (66 atoms, 18 k-points): 28 s (bands at 45 k-points) and 35 s (bands at 71 k-points) on 16 vCPUs.", "r²SCAN+SOC single point with band energies (66 atoms, 18 k-points, with a search for the band edges over many further k-points): 34 s on 16 vCPUs (AMD EPYC).", "Together these used 53 vCPU-minutes.", "Of these, the runs added for a study of the band edges with spin–orbit coupling (methods run: r²SCAN, r²SCAN+SOC) used 36 vCPU-minutes.", "A calculation may also rest on runs that weren't added for it."]}}